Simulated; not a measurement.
{"formula": "Ti4RuZn3", "space_group": "P4/mmm", "property": "electric field gradients and quadrupole couplings", "method": {"name": "r²SCAN", "program": "dft", "known_error": "In our tests on 74 crystals, none a known magnet or with a U, 83 quadrupole couplings lay typically 10% from the measured ones, but small ones can be far off, and in four salts with nearly degenerate d orbitals Fe's Mössbauer splittings were mostly 1.6 to 3 times too large."}, "notes": ["The gradients are for atoms at rest. Vzz is the tensor's principal value of largest size. A coupling is the size of eQVzz/h, for the isotope's tabulated quadrupole moment Q (Stone, IAEA, INDC(NDS)-0833, 2021). A site's number counts its element's sites in the structure's order.", "The gradients are those of the magnetic state, whose order, uneven filling of the orbitals or slight distortion can give a site a gradient or an asymmetry that the structure's symmetry forbids. Where it makes a site's atoms differ, the largest is given. An NQR line leaves out the hyperfine field of that order, which would split it."], "caution": "Some of these results are doubtful; see the notes after them.", "structure": {"cell": {"a": 3.1, "c": 12.503}, "sites": [["Ti", "2g", 0, 0, 0.1199], ["Ti", "2g", 0, 0, 0.3734], ["Ru", "1c", 0.5, 0.5, 0], ["Zn", "1d", 0.5, 0.5, 0.5], ["Zn", "2h", 0.5, 0.5, 0.2468]], "relaxed_in": "r²SCAN", "starting_structure": "a calculated one from the Alexandria database"}, "values": {"sites": {"Ti1": {"Vzz_1e21_V_per_m2": -0.19, "asymmetry": 0.0, "isotope": "49Ti", "quadrupole_coupling_size_MHz": 1.15, "highest_NQR_line_MHz": 0.246}, "Ti2": {"Vzz_1e21_V_per_m2": -0.01}, "Ru": {"Vzz_1e21_V_per_m2": -0.95, "asymmetry": 0.0, "isotope": "101Ru", "quadrupole_coupling_size_MHz": 10.6, "highest_NQR_line_MHz": 3.17}, "Zn1": {"Vzz_1e21_V_per_m2": 0.33, "asymmetry": 0.0, "Vzz_axis": "along c", "isotope": "67Zn", "quadrupole_coupling_size_MHz": 0.981, "highest_NQR_line_MHz": 0.294}, "Zn2": {"Vzz_1e21_V_per_m2": 0.6, "asymmetry": 0.0, "Vzz_axis": "along c", "isotope": "67Zn", "quadrupole_coupling_size_MHz": 1.77, "highest_NQR_line_MHz": 0.532}}}, "ground_state": {"method": "r²SCAN", "program": "dft", "energy_above_hull_meV_per_atom": 35, "magnetic_order": "antiferromagnetic", "kind_of_order_is_decided_in_this_method": false}, "notes_on_the_results": {"notes": ["At Ti1, Ti2 and Ru, a coarser mesh of k-points may change the gradient by up to a quarter, or by 0.04 × 10²¹ V/m² where it is small.", "At Ti2 the asymmetry comes out as 0.00, and 49Ti's coupling and highest NQR line as 0.042 and 0.009 MHz. Only Vzz is given as a value, and it shows only that the gradient is near zero, since in a metal so small a one may be mostly the k-mesh's noise.", "The remaining notes are on the crystal's structure and ground state.", "The magnetic order is undecided, since the lowest states are too close to rank with confidence. Only some starts reach its moments, and DFT often gives such a metal moments that the real one lacks, so this one's may not be real."]}, "run_times": {"this_property": ["r²SCAN single point with electric field gradients, 2 runs (8 atoms, spin-polarised): 76 s (1,536 k-points) and 1.9 min (3,380 k-points) on 16 vCPUs (AMD EPYC)."]}}